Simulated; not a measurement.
{"title": "On bare α-Al₂O₃(0001), Ga(CH₃)₃ converts the oxide: one Al atom leaves with CH₃ ligands, and the rest of the reagent stays", "sort": "conversion", "process": "A model of a step in thermal atomic layer etching. Materials and reagents are varied systematically, so this pair needn't be a known or workable etch.", "surface": "bare α-Al₂O₃(0001). The reacting atom is one of the top Al atoms, chosen for its low coordination. It starts with 3 O as neighbours.", "notation": "Each energy is that of its equation's right side less the left, so it's negative where energy is released. What isn't in square brackets is a gas.", "series": [{"series": "On oxides, Ga(CH₃)₃ converts the oxide: a metal atom leaves with CH₃ ligands, and the rest of the reagent stays", "what_changes": "the surface", "here": "bare α-Al₂O₃(0001)"}, {"series": "On bare α-Al₂O₃(0001), a reagent converts the oxide: one Al atom leaves with CH₃ ligands, and the rest of the reagent stays", "what_changes": "the reagent", "here": "Ga(CH₃)₃"}, {"series": "On bare α-Al₂O₃(0001), M(CH₃)₃ converts the oxide: one Al atom leaves with CH₃ ligands, and the rest of the reagent stays", "what_changes": "the central atom M", "here": "Ga"}], "method": {"slab": "The slab was cut from the bulk crystal, with 4 Al–O₃–Al layers, of which the lowest is held. Its back is bare and relaxed. For this record DFT relaxed all but the 35 held atoms of the slab's 140 (Al₅₆O₈₄), in a periodic cell of 12.58 by 12.58 Å at 120° (1.37 nm²) that is 27.5 Å high.", "dft": "Plane-wave PAW DFT in our DFT code, with a cutoff of 570 eV (around which the plane waves fade out), the Γ point alone, Gaussian smearing of 0.02 eV and a dipole correction. Each gas is one molecule in a box, at the same cutoff. Structures were converged on r²SCAN+rVV10's own forces, to 0.03 eV/Å unless a doubt says otherwise, by our optimiser, in which a learned potential only chooses the next point. Each energy is then a single point with a search for lower electronic states, magnetic ones included. The values in HSE06-D3(BJ), rev-vdW-DF2, RPBE and ωB97M-V are such single points on r²SCAN+rVV10's structures, and not those methods' own minima or saddles. RPBE has no dispersion term, so can put a state that dispersion binds, as it does a large adsorbed molecule, far too high.", "search": "Each changed surface was searched with the potential PET-MAD-S 1.6, learned from r²SCAN without spin, with D3(BJ) added, in 432 relaxations from random starts, short hot dynamics, ligands placed anew and hops of anions. Only forms in which every ligand is whole and bonded to some metal atom or the new centre, and no other metal atom has moved by over 1.6 Å, were counted. Those counts include a deeper search, from new starts and with more moves of anions, for the surface with 1 Ga in place of its Al atom. Molecules' shapes and spins were searched with the learned potential OrbMol-v2. DFT relaxed the lowest one or few of each, and its own lowest is given. A lower form may exist."}, "known_errors": ["This sort of step hasn't been checked against measurements on surfaces.", "A search with twice the effort and another seed led DFT to a form of one of the changed surfaces over 0.1 eV lower in 11 of 46 repeated cases (by up to 1.33 eV). Those repeats were made without any deeper search. On halides, slabs with 1.5 to 2.1 times the atoms changed 12 cases' energies by 0.076 eV on average (2.1% of their mean size), and by at most 0.22. VASP, on the same structures and where it found the same total moments, changed 26 cases' energies by 0.035 eV on average (1.3% of their mean size), and by at most 0.18. A finer k-mesh changed 24 cases' energies by 0.007 eV on average (0.2% of their mean size), and by at most 0.08.", "With two or more ligands on the atom, one search alone can miss a far lower form. ", "Molecules and crystals passed our check of the changes between like cases, against measured or tabulated enthalpies, which include the vibrations that these energies lack. r²SCAN+rVV10's mean errors, with their shares of the enthalpies' mean size, were 0.17 eV (5%) for 19 sublimations of halides, 0.10 eV (9%) for 13 gaseous dimers and adducts, 0.31 eV (33%) for 9 gas reactions that each exchange two to four F for Cl (half of it from InF₃ alone) and 0.33 eV (35%) for 4 reactions that form gaseous acetylacetonates. In the first two groups its values mostly lie above the enthalpies. On r²SCAN+rVV10's structures the four shares were 4, 8, 50 and 52% in HSE06-D3(BJ); 11, 10, 39 and 46% in rev-vdW-DF2; 43, 42, 41 and 53% in RPBE; 4, 5, 35 and 24% in ωB97M-V.", "Energies are electronic ones, extrapolated to no smearing, with no zero-point, thermal or entropy terms and no spin–orbit coupling. They hold for this slab and coverage, and the slab's size wasn't varied for this case.", "These are differences between minima. No barrier was calculated, nor any decomposition of the ligands, and each gas is the one written molecule, though some would condense or form larger ones.", "A conversion counts from the free reagent and the bare surface, so it includes the binding of all that stays. The merely adsorbed reagent may lie far lower, so a negative value doesn't show that the oxide is etched."], "values": [{"quantity": "energy of the conversion", "definition": "[the starting surface] + Ga(CH₃)₃ → [the surface with 1 Ga in place of its Al atom] + Al(CH₃)₃", "eV": {"r²SCAN+rVV10": 2.24, "HSE06-D3(BJ)": 2.26, "rev-vdW-DF2": 2.25, "RPBE": 2.26, "ωB97M-V": 2.31}, "agreement": "The 4 methods with dispersion agree on the sign, and span 0.07 eV, or 3% of r²SCAN+rVV10's value. RPBE, without dispersion, has the same sign as r²SCAN+rVV10."}], "states": {"about": "All of these are r²SCAN+rVV10's, unless a key names another method. An atom's number is its place in the cell, and a bonded neighbour is any atom within about 1.3 times the sum of the covalent radii. A slab's gap and edges are those of the whole thin slab at its k-points, surface states and underside included, so they aren't the material's own. Where a molecule has no bound empty level, its LUMO is a state of its box. The dipole is the whole cell's, and is positive where its positive end is on top. Numbers differ from state to state. Positions are those of the reacting atom, its ligands and their bonded neighbours, or of the atoms around a vacancy, with the vacuum along +z.", "each": [{"state": "the starting surface", "formula": "Al₅₆O₈₄", "bonded_neighbours_Å": {"Al139": "O130 1.69, O126 1.69, O118 1.69"}, "bonds_that_tie_it_to_the_surface_Å": {"Al139": [1.69, 1.69, 1.69]}, "bader_charges_e": {"Al139": 2.55}, "gap_eV": {"r²SCAN+rVV10": 5.37, "HSE06-D3(BJ)": 6.18}, "band_edges_from_the_vacuum_eV": {"r²SCAN+rVV10": {"highest_filled": -6.65, "lowest_empty": -1.28}, "HSE06-D3(BJ)": {"highest_filled": -7.37, "lowest_empty": -1.19}}, "dipole_e_Å": 0.01, "positions_Å": "O118 10.56 3.56 12.62; O126 8.71 5.81 12.62; O130 7.69 3.08 12.62; Al139 8.98 4.15 12.76"}, {"state": "Ga(CH₃)₃", "formula": "GaC₃H₉", "bonded_neighbours_Å": {"Ga1": "C2 1.96, C10 1.96, C6 1.96"}, "bader_charges_e": {"Ga1": 1.31, "C10": -0.41}}, {"state": "the surface with 1 Ga in place of its Al atom", "formula": "Al₅₅GaO₈₄", "bonded_neighbours_Å": {"Ga140": "O118 1.75, O130 1.75, O126 1.75"}, "bonds_that_tie_it_to_the_surface_Å": {"Ga140": [1.75, 1.75, 1.75]}, "bader_charges_e": {"Ga140": 1.9}, "gap_eV": {"r²SCAN+rVV10": 5.18, "HSE06-D3(BJ)": 6.08}, "band_edges_from_the_vacuum_eV": {"r²SCAN+rVV10": {"highest_filled": -6.63, "lowest_empty": -1.45}, "HSE06-D3(BJ)": {"highest_filled": -7.35, "lowest_empty": -1.26}}, "dipole_e_Å": 0.01, "positions_Å": "O118 10.62 3.54 12.65; O126 8.70 5.87 12.65; O130 7.64 3.04 12.65; Ga140 8.98 4.15 12.82"}, {"state": "Al(CH₃)₃", "formula": "AlC₃H₉", "bonded_neighbours_Å": {"Al1": "C2 1.95, C10 1.95, C6 1.95"}, "bader_charges_e": {"Al1": 2.35, "C2": -0.75, "C6": -0.75, "C10": -0.75}, "homo_lumo_gap_eV": {"r²SCAN+rVV10": 5.76, "HSE06-D3(BJ)": 6.41}, "positions_Å": "Al1 8.61 8.16 8.60; C2 8.59 7.18 6.91; H3 7.78 6.46 6.83; H4 8.52 7.86 6.05; H5 9.53 6.63 6.78; C6 7.42 7.62 10.05; H7 7.60 6.58 10.34; H8 7.52 8.23 10.95; H9 6.37 7.66 9.74; C10 9.84 9.66 8.85; H11 9.34 10.53 9.27; H12 10.62 9.39 9.57; H13 10.35 9.97 7.93"}]}, "run_times": ["r²SCAN+rVV10 relaxation in our DFT code, with the learned potential PET-MAD choosing the steps, 2 runs (140 atoms): 36 to 39 s each on 16 vCPUs (AMD EPYC).", "r²SCAN+rVV10 single point in our DFT code, with a search for lower electronic states, 2 runs (140 atoms): 47 to 119 s each on 16 vCPUs (AMD EPYC, Intel Xeon).", "search for low forms with the learned potential PET-MAD and D3(BJ), 4 runs (140 to 142 atoms): 1,556 to 5,005 s each on 16 vCPUs (AMD EPYC, Intel Xeon).", "search for low forms with the learned potential PET-MAD and D3(BJ) (140 atoms): 2,277 s on 32 vCPUs (Intel Xeon).", "rev-vdW-DF2 single point in our DFT code, with a search for lower electronic states, 2 runs (140 atoms): 32 to 155 s each on 16 vCPUs (AMD EPYC, Intel Xeon).", "RPBE single point in our DFT code, with a search for lower electronic states, 2 runs (140 atoms): 20 to 64 s each on 16 vCPUs (AMD EPYC, Intel Xeon).", "HSE06-D3(BJ) single point in our DFT code, with a search for lower electronic states (140 atoms): 16 s on one H200.", "ωB97M-V single point in our DFT code, with a search for lower electronic states (140 atoms): 20 s on one H200.", "search for a molecule's low forms with the learned potential OrbMol-v2, 2 runs (13 atoms): 18 to 24 s each on 8 vCPUs (AMD EPYC).", "r²SCAN+rVV10 relaxation of a molecule in our DFT code, with the learned potential OrbMol-v2 choosing the steps, 2 runs (13 atoms): 18 to 20 s each on 16 vCPUs (AMD EPYC).", "r²SCAN+rVV10 single point of a molecule in our DFT code, with a search for lower electronic states, 2 runs (13 atoms): 48 to 50 s each on 8 vCPUs (AMD EPYC).", "rev-vdW-DF2 single point of a molecule in our DFT code, with a search for lower electronic states, 2 runs (13 atoms): 28 to 33 s each on 8 vCPUs (AMD EPYC).", "RPBE single point of a molecule in our DFT code, with a search for lower electronic states, 2 runs (13 atoms): 14 to 19 s each on 8 vCPUs (AMD EPYC).", "HSE06-D3(BJ) single point of a molecule in our DFT code, with a search for lower electronic states (13 atoms): 14 s on one H200.", "ωB97M-V single point of a molecule in our DFT code, with a search for lower electronic states, 2 runs (13 atoms): 19 s each on one H200.", "HSE06-D3(BJ) single point in our DFT code, with a search for lower electronic states (140 atoms): 365 s on 16 vCPUs (Intel Xeon).", "ωB97M-V single point in our DFT code, with a search for lower electronic states (140 atoms): 584 s on 16 vCPUs (AMD EPYC).", "HSE06-D3(BJ) single point of a molecule in our DFT code, with a search for lower electronic states (13 atoms): 41 s on 8 vCPUs (AMD EPYC).", "a run of our DFT code that needed more memory (13 atoms): 31 s on 8 vCPUs (AMD EPYC)."]}